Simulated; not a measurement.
{"formula": "CaLa3Zn2", "space_group": "Pmc2_1", "property": "Bader charges", "method": {"name": "r²SCAN, with Bader's analysis of the density", "program": "our DFT code", "known_error": "In our tests on over 100 crystals, our DFT code's and VASP's mean charges of an element differed by 0.01 e in the median, and by about 0.3 e at most, in perchlorates, where our DFT code's match a calculation with all the electrons."}, "notes": ["Sites are numbered by element in the order of the structure's list, and are given only where an element's atoms differ by 0.05 e or more.", "A Bader charge is not an oxidation state: in a salt it's usually smaller, and in an alloy it also counts how the atoms share the space.", "Our own script averages the atoms' charges, and gives any maximum of the density on a bond between two like atoms of a non-metal or metalloid to those atoms.", "Electrons between the atoms, as in an electride, count as an atom's unless the density has a maximum there."], "structure": {"cell": {"a": 5.276, "b": 9.557, "c": 7.086}, "sites": [["Ca", "2a", 0, 0.057, 0], ["La", "2a", 0, 0.3324, 0.342], ["La", "2b", 0.5, 0.1645, 0.6866], ["La", "2b", 0.5, 0.4352, 0.0153], ["Zn", "2a", 0, 0.345, 0.7753], ["Zn", "2b", 0.5, 0.1515, 0.2464]], "relaxed_in": "r²SCAN", "starting_structure": "a calculated one from the Alexandria database"}, "values": {"mean_charges_e": {"Ca": 1.18, "La": 0.84, "Zn": -1.86}, "charges_of_unlike_sites_e": {"La1": 0.89, "La2": 0.88, "La3": 0.76, "Zn1": -1.81, "Zn2": -1.9}, "mean_basin_volumes_Å3": {"Ca": 17.3, "La": 29.6, "Zn": 36.3}}, "ground_state": {"method": "r²SCAN", "program": "our DFT code", "energy_above_hull_meV_per_atom": 13, "magnetic_order": "none"}, "run_times": {"this_property": ["Our DFT code, r²SCAN single point with Bader charges (12 atoms, 240 k-points): 22 s on 16 vCPUs (AMD EPYC)."]}}